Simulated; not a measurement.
{"subject": "GaN with F on 2.78% of the N sites (1.2×10²¹ cm⁻³)", "series": ["Dopants on 2.78% of the N sites of GaN (1.2×10²¹ cm⁻³)", "F on N in GaN"], "host": {"name": "GaN", "space_group": "P6_3mc", "conventional_vectors_ang": {"a": [1.592, 2.757, 0.0], "b": [1.592, -2.757, 0.0], "c": [0.0, 0.0, -5.184]}, "about": "Its lattice was relaxed beforehand in our DFT code, with r²SCAN.", "conduction_edge_at": "Γ", "valence_edge_at": "Γ"}, "cell": {"about": "One neutral dopant in a periodic cell with the undoped lattice, so the dopants form an ordered array, all of them substitutional, with no pairs, clusters or compensating defects. It doesn't show whether so much can be dissolved, or how much of it would be active in a real sample. In particular, one neutral dopant can't form a negative DX centre by taking another's electron.", "formula": "Ga36N35F", "nearest_dopants_apart_ang": 9.6, "vectors_ang": [[4.776, -8.272, 0.0], [-4.776, -8.272, 0.0], [0.0, 0.0, -10.369]]}, "structure": {"method": "r²SCAN in VASP 6.6.1 (our patched build), on a k-mesh of 3×3×3, through Γ, with our own optimiser. PBEsol first relaxed 6 starts with no symmetry in a cell of 72 atoms: the dopant on its site, with its neighbours moved out or in, with a bond broken in either of two ways, and shaken. r²SCAN then relaxed the lowest few there, each with the symmetry that it nearly had, and the best once more with no symmetry and a bond stretched. That search was repeated in a cell of 32 atoms, where free electrons cost more, and its best form, if new, was tried too. A form with less symmetry is taken only if it's lower by about 0.03 eV. In r²SCAN, a dopant whose valence differs from the replaced atom's began with a moment, and unless one is given lost it, or was lower without it. A hybrid's own relaxation, which wasn't run, might trap a carrier that this leaves free.", "known_error": "The search can miss a lower form for a dopant with two or more spare electrons. ", "site": "N site, beside 4 Ga", "point_group": "m", "keeps_the_site's_symmetry": false, "dopant's_move_ang": 1.1, "bonds_ang": ["Ga 1.919", "Ga 2.085", "Ga 2.085", "Ga 2.863"], "the_replaced_atom's_bonds_ang": ["Ga 1.946", "Ga 1.946", "Ga 1.946", "Ga 1.954"], "atoms_near_the_dopant_ang": ["F 0.000 0.000 0.000", "Ga -0.754 -0.435 -1.711", "Ga -0.816 1.404 1.307", "Ga 0.808 -1.409 1.307", "N 0.793 2.339 0.656", "N 2.422 -0.483 0.656", "N -0.794 1.443 -2.054", "N 0.853 -1.409 -2.054", "Ga 0.797 2.310 -1.306", "Ga 2.399 -0.465 -1.306", "Ga -2.205 -1.273 1.310", "Ga 2.390 1.380 1.254", "N 0.800 -3.210 0.607", "N -2.380 2.298 0.607", "N 2.384 1.376 -1.953", "N -2.377 -1.373 -1.987", "Ga 0.805 -3.216 -1.349", "Ga -2.383 2.306 -1.349", "N -0.783 1.388 3.248", "N 0.810 -1.372 3.248", "Ga -0.804 -0.464 3.858", "N -2.369 -3.174 0.640", "N -3.933 -0.465 0.640", "Ga -2.370 -3.204 -1.300", "Ga -3.959 -0.450 -1.300"], "other_forms": [{"energy_over_it_eV": 0.04, "site": "N site, beside 4 Ga", "point_group": "m", "keeps_the_site's_symmetry": false, "dopant's_move_ang": 1.02, "bonds_ang": ["Ga 1.883", "Ga 1.883", "Ga 2.552", "Ga 2.595"]}, {"energy_over_it_eV": 0.08, "site": "N site, beside 4 Ga", "point_group": "m", "keeps_the_site's_symmetry": false, "dopant's_move_ang": 0.86, "bonds_ang": ["Ga 1.901", "Ga 1.918", "Ga 2.480", "Ga 2.480"]}, {"energy_over_it_eV": 0.41, "site": "N site, beside 4 Ga", "point_group": "3m", "keeps_the_site's_symmetry": true, "dopant's_move_ang": 0.69, "bonds_ang": ["Ga 1.843", "Ga 2.270", "Ga 2.270", "Ga 2.270"]}, {"energy_over_it_eV": 0.53, "site": "N site, beside 4 Ga", "point_group": "3m", "keeps_the_site's_symmetry": true, "dopant's_move_ang": 0.88, "bonds_ang": ["Ga 2.004", "Ga 2.004", "Ga 2.004", "Ga 2.708"]}], "notes": ["Another site or form lies close, and the other methods might prefer it."]}, "lattice_strain": {"method": "r²SCAN in VASP 6.6.1 (our patched build): the doped cell's stress, less the undoped cell's and corrected for the plane waves' cutoff and the forces left on its atoms, over the host's stiffness. This is the strain that would free the cell, to first order, averaged over the dopant's orientations. It includes the free carriers' own effect. The bands below are at the undoped lattice, and the gap's further change is the undoped host's under this strain, in r²SCAN.", "known_error": "Against measured lattices, for 17 dopants in Si, Ge, diamond, GaAs, GaSb and two oxides, the median error in the strain over the dopants' density was 0.25 Å³, or 9%, with every sign right, which passed our check. In those oxides, Nb's in SrTiO₃ was 1% too large, and Sn's in In₂O₃ 37% too small. It has no layered host.", "mean_linear_strain_percent": 0.194, "by_axis_percent": {"across c": 0.047, "along c": 0.487}, "linear_strain_over_the_dopants'_density_ang3": 1.59, "gap's_further_change_eV": -0.056}, "bands": {"method": "Each method is a self-consistent run in VASP 6.6.1 (our patched build) on the structure above, with a Gaussian smearing of 0.08 eV and no spin–orbit coupling. Our own script unfolds its orbitals by projecting them on the host's Bloch states. A doped cell's band edge is where most of the weight of the host's edge state has gone, so the dopant's own states may lie in the gap beyond it. Where the dopant splits degenerate states, an edge or valley is the mean of those that fold onto one k-point of the cell. Changes are from the same cell with no dopant, and an edge's own shift is against the mean potential at the cores of the host's atoms beyond the dopant's neighbours. A share on an atom is that of the weight within all the atoms' spheres. Carriers count as free where over half of their orbital (or 35%, if that gives a whole number of them) lies on the host's few states nearest the edge, or nearly all on its nearest dozen, and the edge itself holds some. Two filled orbitals that share one such state evenly count as one. The plane waves reach 430 eV, with the PAW files F, Ga_d_GW and N_GW. Levels are from the doped cell's valence edge, and their ranges are over the k-points that were run. The dopant's own are the states with over a quarter of their weight on it, within the energies that were looked at. For these levels, an edge that isn't well defined is taken as the undoped cell's, aligned by the potential at the cores, or, in a cell with no free carriers or partly filled band, as its lowest empty level, if that is higher.", "known_error": "Which of a dopant's carriers are bound, and its own levels, weren't checked against measurements, and one dopant in a cell can't be a mixture of charge states. Mo on 6.25% of In₂O₃'s In sites has no free electrons here in HSE06, though measured Mo-doped films have 2 to 5×10²⁰ cm⁻³. In our tests on F in ZnO and Al in Si, a cutoff of 620 eV with finer grids moved the meta-GGAs' change of gap, Fermi level and mass by at most 1%. For Al in 54 atoms of Si, a finer k-mesh moved HSE06's by 3%, 1% and under 1%. The array's shape matters. For 147 dopants in two shapes of cell, scaled to one concentration, r²SCAN's change of gap differed by a median of 0.012 eV (28% of it), and for one in ten by over 0.04 eV, or more than its own size. ", "HSE06, a screened hybrid": {"k_mesh": "2×2×2, shifted off Γ", "spin": "It was run without spin.", "outcome": "It gives no free carriers.", "undoped_gap_eV": 3.199, "conduction_edge": {"note": "It isn't well defined, since the dopant spreads its weight over levels that lie well apart.", "split_between": [{"shift_eV": -2.093, "weight_percent": 18}, {"shift_eV": 0.358, "weight_percent": 78}]}, "valence_edge": {"shift_eV": -0.076, "weight_kept_percent": 91, "on_the_dopant_percent": 0.3}, "gap_between_the_cell's_filled_and_empty_bands_at_the_k_points_run_eV": 1.994, "conduction_band_at_the_level_that_one_electron_for_each_dopant_would_reach": {"slope_over_the_undoped_band's": 0.61, "with_only_the_seven_nearest_put_down_to_the_array": 0.57, "with_the_array's_own_slowing": 0.49, "weight_kept_percent": 54, "on_the_dopant_percent": 2.5, "mostly_in_its_shell": "p", "on_the_replaced_atom_when_undoped_percent": 1.8}, "impurity_bands_in_the_gap": [{"range_at_its_few_k_points_eV": [1.18, 1.64], "on_the_dopant_percent": 9, "on_its_neighbours_percent": 41, "can_hold_electrons": 2}], "energies_looked_at_eV": [-1.2, 7.1], "notes": ["Its k-mesh is too coarse to give a wide band's mean level or filling, and may part one such band into several entries."]}, "r²SCAN, a meta-GGA": {"k_mesh": "4×4×4, shifted off Γ", "spin": "It was run without spin.", "outcome": "It gives no free carriers.", "undoped_gap_eV": 2.327, "conduction_edge": {"note": "It isn't well defined, since the dopant spreads its weight over levels that lie well apart.", "split_between": [{"shift_eV": -1.512, "weight_percent": 24}, {"shift_eV": 0.393, "weight_percent": 72}]}, "valence_edge": {"shift_eV": -0.073, "weight_kept_percent": 91, "on_the_dopant_percent": 0.3}, "gap_between_the_cell's_filled_and_empty_bands_at_the_k_points_run_eV": 1.419, "conduction_band_at_the_level_that_one_electron_for_each_dopant_would_reach": {"slope_over_the_undoped_band's": 0.63, "with_only_the_seven_nearest_put_down_to_the_array": 0.59, "with_the_array's_own_slowing": 0.5, "weight_kept_percent": 55, "on_the_dopant_percent": 2.5, "mostly_in_its_shell": "p", "on_the_replaced_atom_when_undoped_percent": 1.8}, "impurity_bands_in_the_gap": [{"mean_eV": 1.28, "range_eV": [0.89, 1.37], "filled_percent": 100, "on_the_dopant_percent": 9, "on_its_neighbours_percent": 39, "can_hold_electrons": 2}], "energies_looked_at_eV": [-1.2, 6.3]}, "TASK, a meta-GGA made for band gaps": {"k_mesh": "4×4×4, shifted off Γ", "spin": "It was run without spin.", "outcome": "It gives no free carriers.", "undoped_gap_eV": 2.987, "conduction_edge": {"note": "It isn't well defined, since the dopant spreads its weight over levels that lie well apart.", "split_between": [{"shift_eV": -1.991, "weight_percent": 18}, {"shift_eV": 0.345, "weight_percent": 78}]}, "valence_edge": {"shift_eV": -0.076, "weight_kept_percent": 91, "on_the_dopant_percent": 0.3}, "gap_between_the_cell's_filled_and_empty_bands_at_the_k_points_run_eV": 1.91, "impurity_bands_in_the_gap": [{"mean_eV": 1.41, "range_eV": [1.07, 1.5], "filled_percent": 100, "on_the_dopant_percent": 9, "on_its_neighbours_percent": 40, "can_hold_electrons": 2}], "energies_looked_at_eV": [-1.2, 6.9]}, "LAK, a meta-GGA made for gaps and bonding": {"k_mesh": "4×4×4, shifted off Γ", "spin": "It was run without spin.", "outcome": "It gives no free carriers.", "undoped_gap_eV": 2.704, "conduction_edge": {"note": "It isn't well defined, since the dopant spreads its weight over levels that lie well apart.", "split_between": [{"shift_eV": -1.782, "weight_percent": 20}, {"shift_eV": 0.359, "weight_percent": 76}]}, "valence_edge": {"shift_eV": -0.071, "weight_kept_percent": 91, "on_the_dopant_percent": 0.3}, "gap_between_the_cell's_filled_and_empty_bands_at_the_k_points_run_eV": 1.701, "impurity_bands_in_the_gap": [{"mean_eV": 1.34, "range_eV": [0.99, 1.43], "filled_percent": 100, "on_the_dopant_percent": 9, "on_its_neighbours_percent": 40, "can_hold_electrons": 2}], "energies_looked_at_eV": [-1.2, 6.6]}, "agreement": "The methods agree on the number of free carriers."}, "run_times": ["PBEsol relaxation of a doped cell in VASP, 12 runs (32 to 72 atoms): 203 to 770 s each on 8 vCPUs (AMD EPYC, Intel Xeon).", "r²SCAN relaxation of a doped cell in VASP, 9 runs (32 to 72 atoms): 857 to 3,335 s each on 32 vCPUs (AMD EPYC, Intel Xeon).", "r²SCAN relaxation of a doped cell in VASP, 5 runs (32 atoms): 642 to 2,804 s each on 16 vCPUs (AMD EPYC, Intel Xeon).", "r²SCAN bands of the doped cell in VASP (72 atoms): 1,209 s on 32 vCPUs (Intel Xeon).", "r²SCAN stress of the doped cell in VASP (72 atoms): 1,998 s on 32 vCPUs (AMD EPYC).", "r²SCAN stress of the undoped cell in VASP (72 atoms): 1,256 s on 16 vCPUs (AMD EPYC).", "r²SCAN bands of the undoped cell in VASP (72 atoms): 495 s on 32 vCPUs (AMD EPYC).", "TASK bands of the doped cell in VASP (72 atoms): 1,183 s on 32 vCPUs (Intel Xeon).", "TASK bands of the undoped cell in VASP (72 atoms): 586 s on 32 vCPUs (AMD EPYC).", "LAK bands of the doped cell in VASP (72 atoms): 1,320 s on 32 vCPUs (Intel Xeon).", "LAK bands of the undoped cell in VASP (72 atoms): 437 s on 32 vCPUs (AMD EPYC).", "HSE06 bands of the doped cell in VASP (72 atoms): 4,314 s on 32 vCPUs (AMD EPYC).", "HSE06 bands of the undoped cell in VASP (72 atoms): 3,300 s on 32 vCPUs (AMD EPYC)."]}